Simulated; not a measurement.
{"formula": "SrAg2SnSe2S2", "space_group": "C2", "property": "phonon spectrum", "method": {"name": "harmonic phonons by finite displacements in r²SCAN+rVV10", "program": "The DFT code for the forces and phonopy 4.13 for the dynamical matrices, with our own scripts for the force constants, their interpolation and the sums", "known_error": "In our tests of r²SCAN on insulators without moments, the highest optical frequency at Γ, without any longitudinal shift, was typically 1.3% from the measured one (91 crystals) and the entropy at 298 K 1.2% (62), with nine in ten within about 6 and 4%, but one soft polar mode was 30% too low. Those tests had phonopy's usual interpolation, and not this one, which hasn't been tested against measurement. It's least sure for the softest sound waves, which it can make too stiff or too soft, and so for the displacements, above all in layers, chains or molecules."}, "notes": ["The force constants are from frozen waves at 6 distinct wavevectors, on a superlattice that is at least 12 Å across.", "The LO–TO splitting is from Born charges and ε∞ found by perturbation theory with r²SCAN.", "The optical frequencies at Γ are without the shift of the longitudinal modes.", "The sums over the modes are given whether or not the crystal survives to each temperature, and leave out anharmonicity and thermal expansion.", "An instability between the calculated wavevectors could be missed, as could a weak one to a uniform strain.", "The Debye temperature is that of a Debye spectrum with the same mean frequency, and can lie far from the usual one, which rests on the sound waves.", "Wavevectors q are in the reciprocal axes of the conventional cell.", "The values leave out spin–orbit coupling.", "The remaining notes are on the crystal's structure and ground state.", "r²SCAN+rVV10 puts Cu's and Ag's filled d levels too high, so such a compound's gap is typically 0.6 to 1.1 eV too narrow, and can close."], "values": {"has_imaginary_modes": false, "highest_frequency_cm-1": 365, "optical_frequencies_at_gamma_cm-1": [43, 47, 50, 59, 68, 70, 83, 90, 107, 113, 118, 129, 144, 153, 169, 219, 238, 247, 257, 337, 348], "highest_longitudinal_frequency_at_gamma_cm-1": 365, "frequencies_at_zone_boundary_cm-1": {"q = (1/2, 1/2, 0)": [29, 42, 47, 50, 57, 59, 66, 69, 73, 84, 88, 99, 112, 119, 134, 144, 159, 169, 222, 238, 252, 260, 340, 350], "q = (1, 0, 0)": [32, 37, 38, 56, 64, 66, 69, 71, 71, 78, 89, 108, 109, 112, 127, 148, 148, 180, 228, 233, 256, 267, 342, 349], "q = (1/2, 1/2, 1/2)": [33, 38, 42, 44, 50, 61, 66, 73, 81, 83, 89, 99, 107, 117, 136, 146, 161, 165, 223, 238, 250, 261, 338, 350], "q = (0, 0, 1/2)": [33, 45, 45, 48, 55, 60, 70, 72, 72, 78, 93, 95, 108, 112, 139, 140, 155, 170, 223, 228, 251, 265, 343, 352], "q = (1, 0, 1/2)": [35, 42, 46, 50, 52, 61, 69, 69, 77, 77, 89, 89, 110, 119, 133, 157, 166, 166, 219, 243, 253, 267, 335, 348]}, "dispersion_cm-1": {"(ζ, 0, 0)": {"ζ = 0": [0, 0, 0, 44, 47, 50, 60, 68, 70, 83, 92, 107, 116, 119, 129, 153, 164, 181, 219, 243, 247, 258, 337, 357], "ζ = 1/4*": [18, 20, 28, 47, 48, 52, 58, 70, 74, 83, 90, 101, 117, 119, 128, 149, 166, 179, 220, 243, 247, 259, 337, 355], "ζ = 1/2*": [30, 33, 36, 49, 52, 60, 66, 73, 77, 84, 89, 94, 113, 121, 126, 141, 165, 178, 223, 240, 250, 263, 339, 353], "ζ = 3/4*": [33, 36, 38, 54, 60, 65, 68, 71, 76, 81, 90, 103, 111, 115, 126, 141, 157, 179, 226, 236, 254, 266, 341, 350], "ζ = 1": [32, 37, 38, 56, 64, 66, 69, 71, 71, 78, 89, 108, 109, 112, 127, 148, 148, 180, 228, 233, 256, 267, 342, 349]}, "(0, ζ, 0)": {"ζ = 0": [0, 0, 0, 43, 48, 50, 59, 69, 75, 89, 93, 113, 114, 118, 135, 144, 155, 169, 224, 238, 256, 257, 347, 348], "ζ = 1/4*": [21, 21, 37, 40, 50, 55, 59, 67, 76, 86, 86, 112, 115, 117, 136, 142, 160, 165, 223, 238, 255, 257, 346, 348], "ζ = 1/2*": [33, 39, 41, 52, 56, 62, 64, 67, 73, 81, 82, 105, 114, 119, 138, 140, 155, 170, 224, 236, 253, 261, 343, 348], "ζ = 3/4*": [34, 39, 44, 51, 61, 64, 68, 68, 76, 80, 89, 104, 113, 115, 132, 145, 148, 178, 226, 234, 254, 266, 342, 349], "ζ = 1": [32, 37, 38, 56, 64, 66, 69, 71, 71, 78, 89, 108, 109, 112, 127, 148, 148, 180, 228, 233, 256, 267, 342, 349]}, "(0, 0, ζ)": {"ζ = 0": [0, 0, 0, 43, 47, 51, 62, 68, 70, 83, 90, 107, 115, 127, 129, 149, 153, 174, 219, 240, 247, 261, 337, 365], "ζ = 1/8*": [15, 15, 29, 43, 49, 53, 61, 69, 70, 82, 89, 105, 112, 125, 130, 148, 155, 173, 219, 238, 248, 261, 337, 363], "ζ = 1/4*": [26, 28, 45, 50, 53, 59, 63, 68, 73, 77, 87, 100, 107, 121, 131, 147, 157, 172, 220, 234, 249, 263, 339, 359], "ζ = 3/8*": [31, 38, 48, 51, 57, 61, 64, 71, 74, 81, 84, 98, 106, 115, 134, 144, 156, 170, 222, 230, 250, 264, 341, 354], "ζ = 1/2": [33, 45, 45, 48, 55, 60, 70, 72, 72, 78, 93, 95, 108, 112, 139, 140, 155, 170, 223, 228, 251, 265, 343, 352]}}, "density_of_states": {"bin_width_cm-1": 20, "percent_of_modes": [0, 8, 14, 16, 9, 10, 5, 7, 5, 0, 0, 7, 6, 3, 0, 0, 3, 6, 0]}, "mean_frequency_cm-1": 136, "mean_frequency_by_element_cm-1": {"Ag": 77, "Sr": 82, "Sn": 146, "Se": 133, "S": 218}, "debye_temperature_of_the_mean_frequency_K": 260, "widest_gap_cm-1": 67, "branch_groups": [{"branches": 18, "range_cm-1": [0, 181], "kinetic_energy_percent": {"Ag": 31, "Se": 26, "Sr": 17, "S": 15, "Sn": 11}}, {"branches": 4, "range_cm-1": [218, 268], "kinetic_energy_percent": {"S": 41, "Se": 33, "Sn": 16}}, {"branches": 2, "range_cm-1": [335, 365], "kinetic_energy_percent": {"S": 82, "Sn": 17}}], "zero_point_energy_meV_per_atom": 25.2, "vibrational_free_energy_meV_per_atom": {"50 K": 24, "100 K": 17, "200 K": -11, "298 K": -49, "600 K": -210, "1000 K": -483}, "vibrational_entropy_J_per_K_mol_atoms": {"50 K": 8.2, "100 K": 18.5, "200 K": 32.8, "298 K": 42.0, "600 K": 59.0, "1000 K": 71.6}, "isochoric_heat_capacity_J_per_K_mol_atoms": {"50 K": 11.6, "100 K": 18.1, "200 K": 22.5, "298 K": 23.7, "600 K": 24.6, "1000 K": 24.8}, "isochoric_specific_heat_at_298_K_J_per_g_K": 0.295, "mean_on_site_force_constant_N_per_m": {"Ag": 57, "Sr": 39, "Sn": 219, "Se": 104, "S": 108}, "rms_displacement_along_one_axis_at_298_K_Å": {"Ag": 0.164, "Sr": 0.139, "Sn": 0.108, "Se": 0.121, "S": 0.126}, "rms_displacement_along_one_axis_at_0_K_Å": {"Ag": 0.053, "Sr": 0.052, "Sn": 0.04, "Se": 0.047, "S": 0.058}, "rms_displacement_by_axis_at_298_K_Å": {"Ag": {"a": 0.166, "b": 0.161, "c": 0.134}, "Sr": {"a": 0.144, "b": 0.143, "c": 0.154}, "Sn": {"a": 0.107, "b": 0.114, "c": 0.103}, "Se": {"a": 0.12, "b": 0.12, "c": 0.115}, "S": {"a": 0.136, "b": 0.123, "c": 0.117}}}, "structure": {"cell": {"a": 10.554, "b": 7.187, "c": 7.034, "beta": 131.59}, "sites": [["Ag", "4c", 0.1876, 0, 0.1737], ["Sr", "2a", 0, 0.4975, 0], ["Sn", "2b", 0, 0.0155, 0.5], ["Se", "4c", 0.1779, 0.803, 0.4721], ["S", "4c", 0.1775, 0.2027, 0.8786]], "relaxed_in": "r²SCAN+rVV10", "starting_structure": "a calculated one from the Open Quantum Materials Database"}, "ground_state": {"method": "r²SCAN+rVV10", "program": "dft", "energy_above_hull_meV_per_atom": 25, "magnetic_order": "none"}, "notes_on_the_results": {"notes": ["For the interpolation, each force constant, apart from the dipoles' part, which is summed by Ewald's method, is shared among its pair's periodic images, with weights that fall as the seventh power of their distance, and the shares are then adjusted to meet Born and Huang's conditions of rotational invariance and zero stress. That leaves the modes at the superlattice's own wavevectors as they were calculated.", "The zone's boundary is listed only where a wave doubles the cell. The softest mode there has 80% of its kinetic energy on Ag. Ag moves furthest.", "The dispersion's lines are in the reciprocal axes of the conventional cell, and run from Γ up to the wave that doubles the primitive cell. A point with * is interpolated, which is least sure for the lowest branches, and can make a real mode imaginary, or an imaginary one real. At ζ = 0 the longitudinal modes have their shift for that direction."]}, "run_times": {"this_property": ["r²SCAN+rVV10 single point, 114 runs: from 16 s (8 atoms, 256 k-points) to 2.1 min (16 atoms, 128 k-points) on 16 vCPUs, summing to 79 min.", "r²SCAN DFPT permittivity and Born charges with their ground state (8 atoms, 108 k-points, further k-points of its own for the field's response): 72 s on 16 vCPUs (Intel Xeon).", "phonopy, phonon spectrum and thermal properties from given force constants (8 atoms): 3 s on 4 vCPUs (AMD EPYC).", "phonopy, phonon spectrum and thermal properties from given force constants (8 atoms): 10 s on 1 vCPU (Intel Xeon).", "phonopy, phonon density of states from given force constants (8 atoms): 4 s on 1 vCPU (Intel Xeon).", "phonopy, phonon dispersion from given force constants (8 atoms): 1 s on 1 vCPU (Intel Xeon).", "Together these used 21 vCPU-hours."]}}